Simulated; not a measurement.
{"material": "amorphous In₇₄Ga₂₆ oxide", "family": "amorphous oxide semiconductors", "design": {"base": "In", "second": "Ga", "second_percent": 26, "third": null, "third_percent": 0, "fourth": null, "fourth_percent": 0}, "nominal_atomic_percent": {"Ga": 10.4, "In": 29.6, "O": 60.0}, "method": "The learned potential PET-MAD-S 1.6 cooled 6 melts of about 100 atoms (starting temperature 3300 to 4000 K) at 73 to 240 K/ps, with its pressure corrected to DFT's, to 45% of their starting temperature, and then to 300 K in a few ps. r²SCAN+rVV10 then relaxed each glass's atoms and volume at 0 K. Springs kept the hot anions from pairing. So fast a quench leaves more disorder than a real glass has, and the composition may really crystallise or unmix. VASP then calculated the cells in r²SCAN+rVV10 at one k-point, without spin. A cell counts as relaxed if no force is over 0.15 eV/Å. A learned potential proposes how the ions follow a strain or a field, and directions in which it slides are pinned. That can leave one cell's modulus a fifth too high. The moduli are Voigt's averages, an upper bound. Neighbours are counted within 1.32 times the cation's usual distance to its three nearest anions, and their means are over the cations. The mean bond length averages each kind of bond's median. The formation energy is from the elements' crystals and molecules, whose runs had their own cutoff and k-meshes, with no correction. The electrons' responses are plain r²SCAN's. ε∞ is from our DFT code, by perturbation theory on a 3×3×3 mesh, with the cells as VASP had relaxed them. The ions' part of κ is VASP's, with Born charges from a finite field at one k-point. The spectrum is VASP's, of independent electrons on a 3×3×3 mesh, with the empty bands raised by HSE06's shift. Tauc's line is fitted where α is 30,000 to 200,000 per cm, and no gap is given where it ends well below the cells' lowest transitions. The index is at 633 nm, from our DFT code's ε∞, with that spectrum's dispersion.", "check_against_measurements": {"summary": "Against measurements on dense films and bulk glasses of oxides and oxynitrides, this method's mean error, and its root-mean-square error in a change, were: density 1% low and 5% (45 cases); Young's modulus 18% low and 21% (29 cases); index 1% high and 3% (34 cases); dielectric constant κ 3% low and 37% (76 cases); Tauc gap 13% low and 23% (31 cases, and 1 with no value). Over amorphous materials of all sorts, they were 1% high and 2% for 50 bond lengths, and 1% high and 13% for 53 coordination numbers. No formation energy or thermal conductivity was compared. Those cases had ε∞ from VASP's finite field at one k-point, so the index and κ with our DFT code's ε∞ haven't been compared with measurements.", "properties": {"density": {"bar": "met", "least_change_taken_as_resolved": "12%"}, "Young's modulus": {"bar": "missed, with an error in a change of 21% (23% among films), against a bar of 11% and 64% for predicting no change", "least_change_taken_as_resolved": "26%"}, "refractive index": {"bar": "missed, with an error in a change of 4.1% among films, against a bar of 3.5% and 19% for predicting no change", "least_change_taken_as_resolved": "7%"}, "dielectric constant κ": {"bar": "missed, with an error in a change of 37% (45% among films), against a bar of 15% and 90% for predicting no change", "least_change_taken_as_resolved": "57%"}, "mean bond length": {"bar": "missed, with an error in a change of 2.7% among films, against a bar of 2% and 22% for predicting no change", "least_change_taken_as_resolved": "4%"}, "mean coordination number": {"bar": "missed, with an error in a change of 13% (15% among films), against a bar of 10% and 69% for predicting no change", "least_change_taken_as_resolved": "17%"}}}, "density_g_per_cm3": {"mean": 6.468, "standard_error": 0.065, "cells": 6}, "youngs_modulus_gpa": {"mean": 109.485, "standard_error": 3.889, "cells": 6}, "refractive_index": {"mean": 2.126, "standard_error": 0.012, "cells": 4}, "static_dielectric_constant": {"mean": 14.35, "standard_error": 0.719, "cells": 4}, "mean_coordination": {"mean": 5.354, "standard_error": 0.063, "cells": 6}, "mean_bond_length_angstrom": {"mean": 2.103, "standard_error": 0.007, "cells": 6}, "formation_energy_ev_per_atom": {"mean": -1.829, "standard_error": 0.009, "cells": 6}, "reuss_lower_bound_on_youngs_modulus_gpa": 101.309, "neighbours": {"Ga": {"O": {"number": 4.581, "median_distance_angstrom": 1.899}}, "In": {"O": {"number": 5.624, "median_distance_angstrom": 2.161}}, "O": {"Ga": {"number": 0.789, "median_distance_angstrom": 1.899}, "In": {"number": 2.781, "median_distance_angstrom": 2.161}}}, "notes_on_the_results": {"remarks": ["2 of the 6 melts showed Bragg peaks at first, and ended amorphous only when cooled again, faster.", "HSE06's highest filled and lowest empty levels at Γ, which may be a defect's, lie 2.27, 2.29, 2.32, 2.30 eV apart in the cells. It puts the six levels on each side of the gap 1.09 eV further apart, on average, than r²SCAN does.", "No Tauc gap is given, since the fitted line ends below the cells' lowest transitions.", "The cells' own indices are 2.157, 2.105, 2.111, 2.129, and those cells' mean density is 6.417 g/cm³."]}, "run_times": ["r²SCAN response to a field in our DFT code, 4 runs (100 atoms): 26 to 32 s each on one H100."]}